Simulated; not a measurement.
{"formula": "Sb2Te2S", "space_group": "Pnma", "property": "surface energy and band edges", "of": {"face": "(0 1 0)", "termination": "Sb2Te2S, with Sb2Te2S at 3.03 Å beneath it as cut"}, "method": {"name": "r²SCAN+rVV10 on a slab, with HSE06 for the band edges that are marked so", "program": "dft", "known_error": "In our tests on ten faces, ionisation energies were on average 0.4 eV off in HSE06 and 0.8 in r²SCAN, and up to 1.1 and 1.7 too low (MgO), and seven faces' affinities 0.3 and 0.4 eV off on average, and up to 0.9 and 1.2; the surface energy is untested."}, "notes": ["The cut breaks 7.6 Sb–Te (3.06 to 3.11 Å) bonds per nm², for the two new faces together.", "The slab is bare and stoichiometric. A learned potential (PET-OMat) chose its cut and starting positions, from which r²SCAN+rVV10 relaxed it, with its middle held. A reconstruction may have been missed.", "The values leave out spin–orbit coupling.", "The remaining notes are on the crystal's structure and ground state.", "Without spin–orbit coupling, a narrow gap in r²SCAN+rVV10 of a compound of Sb, Te, Hg or Tl can be too wide as well as too narrow."], "caution": "Some of these results are doubtful; see the notes after them.", "values": {"surface_energy_J_per_m2": 0.3, "ionisation_energy_eV": 4.66, "electron_affinity_eV": 4.38, "ionisation_energy_hse06_eV": 4.69, "electron_affinity_hse06_eV": 4.31, "gap_at_face_eV": 0.28, "tensile_surface_stress_averaged_over_directions_N_per_m": -0.2, "outer_atoms_move_out_from_slab_middle_A": {"Sb": -0.04, "Te": {"least": -0.06, "greatest": 0.07}, "S": 0.13}}, "structure": {"cell": {"a": 9.621, "b": 6.054, "c": 10.923}, "sites": [["Sb", "4c", 0.0629, 0.25, 0.2275], ["Sb", "4c", 0.174, 0.25, 0.5832], ["Te", "4c", 0.3692, 0.25, 0.0688], ["Te", "4c", 0.4574, 0.25, 0.6632], ["S", "4c", 0.2623, 0.25, 0.3717]], "relaxed_in": "r²SCAN+rVV10", "starting_structure": "a calculated one from the Alexandria database", "slab": {"atoms": 60, "thickness_A": 18.2, "surface_cell": {"a": 9.62, "b": 10.92, "gamma": 90.0}}}, "ground_state": {"method": "r²SCAN+rVV10", "program": "dft", "energy_above_hull_meV_per_atom": 69, "magnetic_order": "none"}, "notes_on_the_results": {"notes": ["The surface stress isn't converged with thickness: a thinner slab gives -0.5 N/m.", "The remaining notes are on the crystal's structure and ground state.", "Another structure of this formula, one built by analogy with a form of Sb₂Te₂Se, in space group R-3m, whose strongest bonds, judged by their lengths, form layers, lies 67 meV per atom below the crystal.", "The ground state's band edges weren't searched for again with spin–orbit coupling, so its gap with that may be too wide."]}, "run_times": {"this_property": ["The learned potential PET-OMat, first guess at the structure, which DFT may not use (20 atoms): 12 s on 4 vCPUs (AMD EPYC).", "The learned potential PET-OMat, screening and relaxations of candidate slabs, 3 runs (at most 128 atoms): from 45 s (1 face) to 7.6 min (14 faces) on 16 vCPUs (AMD EPYC), summing to 9.3 min.", "r²SCAN+rVV10 relaxation in a fixed cell, 7 runs (cell with vacuum): from 31 s (40 atoms, 9 k-points, 6 steps) to 2.3 min (80 atoms, 6 k-points, 8 steps) on 16 vCPUs (AMD EPYC), summing to 9.3 min.", "r²SCAN+rVV10 single point, 13 runs: from 11 s (20 atoms, 54 k-points) to 75 s (80 atoms, 9 k-points, cell with vacuum) on 16 vCPUs (AMD EPYC), summing to 6.3 min.", "r²SCAN+rVV10 single point with band energies, 4 runs: from 8 s (20 atoms, 45 k-points, bands at 1 k-point) to 3.1 min (80 atoms, 9 k-points, bands at 12 k-points, cell with vacuum) on 16 vCPUs (AMD EPYC), summing to 5.5 min.", "HSE06 single point with band energies, 7 runs (20 atoms, 45 k-points): from 48 s (bands at 7 k-points) to 58 s (bands at 12 k-points) on 32 vCPUs (AMD EPYC), summing to 6.4 min.", "HSE06 single point, 3 runs (4 k-points, cell with vacuum): from 1.9 min (40 atoms) to 4.9 min (60 atoms) on 16 vCPUs (AMD EPYC), summing to 9.2 min.", "Together these used 14 vCPU-hours.", "These runs were for 4 cuts of its faces together."]}}